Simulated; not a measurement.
{"formula": "Y2ZnSe4", "space_group": "Fd-3m", "property": "surface energy and band edges", "of": {"face": "(1 0 0)", "terminations": ["half a plane of Zn, with Y2Se4 at 1.43 Å beneath it as cut", "half a plane of Zn, with Y2Se4 at 1.43 Å beneath it as cut"]}, "method": {"name": "r²SCAN+rVV10 on a slab, with HSE06 for the band edges that are marked so", "program": "dft", "known_error": "In our tests on ten faces, ionisation energies were on average 0.4 eV off in HSE06 and 0.8 in r²SCAN, and up to 1.1 and 1.7 too low (MgO), and seven faces' affinities 0.3 and 0.4 eV off on average, and up to 0.9 and 1.2; the surface energy is untested."}, "notes": ["The band edges are the crystal's own, and leave out the face's states in the gap, which either side may hold.", "The cut leaves half of one plane on each side, and a face that ends in a whole plane can have very different values.", "The cut breaks 6.1 Y–Se (2.84 Å) and 3.1 Zn–Se (2.49 Å) bonds per nm², for the two new faces together.", "The slab's two sides end in the same planes, but their atoms may lie differently, so its energy and stress are their means, and any pair of numbers has one for each.", "The slab is bare and stoichiometric. A learned potential (PET-OMat) chose its cut and starting positions, from which r²SCAN+rVV10 relaxed it, with its middle held. A reconstruction may have been missed.", "The remaining notes are on the crystal's structure and ground state.", "A real form can lie above another if it is made at high pressure or temperature. DFT can also misrank two forms, as r²SCAN puts rutile above anatase, and hcp Co above bcc."], "caution": "Some of these results are doubtful; see the notes after them.", "structure": {"origin_choice": 2, "cell": {"a": 11.412}, "sites": [["Y", "16c", 0, 0, 0], ["Zn", "8b", 0.375, 0.375, 0.375], ["Se", "32e", 0.2492, 0.2492, 0.2492]], "relaxed_in": "r²SCAN+rVV10", "starting_structure": "a calculated one from the Materials Project", "slab": {"atoms": 84, "thickness_A": 17.1, "surface_cell": {"a": 8.07, "b": 16.14, "gamma": 90.0}}}, "values": {"mean_surface_energy_J_per_m2": 0.64, "ionisation_energy_eV": [5.8, 5.87], "electron_affinity_eV": [5.18, 5.25], "ionisation_energy_hse06_eV": [6.05, 6.13], "electron_affinity_hse06_eV": [4.99, 5.07], "filled_surface_states_above_valence_top_eV": 0.32, "mean_tensile_surface_stress_averaged_over_directions_N_per_m": -0.1, "outer_atoms_move_out_from_slab_middle_A": [{"Zn": -1.93}, {"Zn": -2.08}]}, "ground_state": {"method": "r²SCAN+rVV10", "program": "dft", "energy_above_hull_meV_per_atom": 47, "magnetic_order": "none"}, "notes_on_the_results": {"notes": ["Relaxing forms new Zn–Se bonds of 2.54 Å in place of severed ones.", "It moves Zn atoms by up to 2.1 Å, so the values are of a face that has rearranged, and may no longer end as it was cut.", "The remaining notes are on the crystal's structure and ground state.", "Another structure of this formula, one built by analogy with a form of Y₂ZnS₄, in space group Pnma, lies 24 meV per atom below the crystal.", "At its size, the gap in r²SCAN+rVV10 is typically 20 to 40% too narrow, by our tests, and can be under half the real one."]}, "run_times": {"this_property": ["The learned potential PET-OMat, first guess at the structure, which DFT may not use (14 atoms): 9 s on 4 vCPUs (Intel Xeon).", "The learned potential PET-OMat, screening and relaxations of candidate slabs, 3 runs (at most 128 atoms): from 1.8 min (1 face) to 6.6 min (8 faces) on 16 vCPUs (AMD EPYC), summing to 10 min.", "r²SCAN+rVV10 single point, 22 runs: from 19 s (42 atoms, 4 k-points, cell with vacuum) to 6.1 min (84 atoms, 28 k-points, cell with vacuum) on 16 vCPUs (AMD EPYC), summing to 35 min.", "r²SCAN+rVV10 single point, 2 runs (14 atoms): 40 s (96 k-points) and 45 s (108 k-points) on 4 vCPUs (Intel Xeon).", "r²SCAN+rVV10 relaxation in a fixed cell, 6 runs (6 k-points, cell with vacuum): from 53 s (42 atoms, 6 steps) to 4.5 min (84 atoms, 10 steps) on 16 vCPUs (AMD EPYC), summing to 11 min.", "r²SCAN+rVV10 single point with band energies, 3 runs (bands at 14 k-points, cell with vacuum): from 2.5 min (70 atoms, 12 k-points) to 4.6 min (84 atoms, 8 k-points) on 16 vCPUs (AMD EPYC), summing to 9.7 min.", "r²SCAN+rVV10 single point with band energies (14 atoms, 4×4×4 k-mesh, bands at 1 k-point): 16 s on 4 vCPUs (Intel Xeon).", "HSE06 single point (14 atoms, 4×4×4 k-mesh): 30 s on 16 vCPUs (Intel Xeon).", "HSE06 single point, 3 runs (cell with vacuum): from 2.2 min (56 atoms, 2 k-points) to 3.0 min (56 atoms, 4 k-points) on 16 vCPUs (AMD EPYC), summing to 7.5 min.", "Together these used 20 vCPU-hours.", "These runs were for 6 cuts of its faces together."]}}